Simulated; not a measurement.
{"formula": "Pd(O2)Cl2", "space_group": "P-1", "property": "band gap", "method": {"name": "HSE06, without phonons or spin–orbit coupling", "program": "dft", "known_error": "We have no test on such magnets, and in our tests on 44 magnetic insulators of 3d metals HSE06 missed the measured gap by 0.7 eV on average."}, "notes": ["Whether the gap is direct is judged in the zone of the magnetic cell, which is twice as large as the crystal's primitive cell and folds its bands.", "The remaining notes are on the crystal's structure and ground state.", "r²SCAN+rVV10 can choose the wrong magnetic order, or give one to a crystal that really has none."], "structure": {"cell": {"a": 3.36, "b": 3.776, "c": 8.948, "alpha": 80.76, "beta": 89.8, "gamma": 66.13}, "sites": [["Pd", "1a", 0, 0, 0], ["Cl", "2i", 0.4594, 0.0929, 0.8196], ["O", "2i", 0.1109, 0.8263, 0.5185]], "relaxed_in": "r²SCAN+rVV10", "starting_structure": "a calculated one from the Alexandria database"}, "values": {"band_gap_eV": 2.68, "gap_type": "indirect", "least_direct_gap_eV": 2.89, "sizes_of_the_largest_moments_within_atomic_spheres_μB": {"O": 0.57}}, "ground_state": {"method": "r²SCAN+rVV10", "program": "dft", "energy_above_hull_meV_per_atom": 50, "band_gap_eV": 1.23, "magnetic_order": "antiferromagnetic"}, "notes_on_the_results": {"notes": ["The remaining notes are on the crystal's structure and ground state.", "The crystal's relaxation began in space group C2/m with 5 atoms in the primitive cell, and didn't keep that symmetry."]}, "run_times": {"this_property": ["HSE06 single point with band energies (10 atoms, 36 k-points, bands at 7 k-points, spin-polarised): 35 s on 16 vCPUs (Intel Xeon)."]}}